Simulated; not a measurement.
{"formula": "Ag2CuPdF6", "space_group": "P2_1/c", "property": "band gap", "method": {"name": "HSE06, without phonons or spin–orbit coupling", "program": "dft", "known_error": "In our tests on 44 magnetic insulators of 3d metals, HSE06 missed the measured gap, mostly an edge of absorption, by 0.7 eV on average, and was usually too wide."}, "notes": ["Excitations within a partly filled d shell can absorb light far below this gap.", "Coordinates of k are in the reciprocal axes of the conventional cell.", "The remaining notes are on the crystal's structure and ground state.", "r²SCAN can choose the wrong magnetic order, or give one to a crystal that really has none."], "caution": "The crystal's structure or ground state is in some doubt; see the notes after the results.", "values": {"band_gap_eV": 3.42, "gap_type": "indirect", "valence_top_at": "zone-boundary point k = (0, 0.5, 0)", "conduction_bottom_at": "Γ", "least_direct_gap_eV": 3.48, "least_direct_gap_at": "Γ"}, "structure": {"cell": {"a": 5.568, "b": 5.579, "c": 10.055, "beta": 122.38}, "sites": [["Ag", "4e", 0.2358, 0.0446, 0.7484], ["Cu", "2a", 0, 0, 0], ["Pd", "2d", 0.5, 0, 0.5], ["F", "4e", 0.1367, 0.2158, 0.4536], ["F", "4e", 0.2301, 0.6889, 0.45], ["F", "4e", 0.3451, 0.025, 0.2536]], "relaxed_in": "r²SCAN", "starting_structure": "a calculated one from the Alexandria database"}, "ground_state": {"method": "r²SCAN", "program": "dft", "energy_above_hull_meV_per_atom": 9, "band_gap_eV": 1.12, "magnetic_order": "antiferromagnetic"}, "notes_on_the_results": {"notes": ["The remaining notes are on the crystal's structure and ground state.", "Started from a learned potential's guess instead, DFT relaxes the crystal into another form, with space group P2_1/c and 13.35 Å³ per atom, which is 4 meV per atom lower."]}, "run_times": {"this_property": ["HSE06 single point with band energies (20 atoms, 24 k-points, bands at 7 k-points, spin-polarised): 57 s on 16 vCPUs (AMD EPYC)."]}}